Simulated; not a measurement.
{"material": "amorphous Y₂O₃", "defect": "interstitial F", "method": "These results are calculated by density functional theory, in the hybrid HSE06 unless a key names another functional. The film is modelled by 6 periodic cells, with no surface, which were chosen from 12 for a low energy and a wide gap. First the learned potential PET-MAD-S 1.6 quenched them from the melt at about 600 K/ps, with springs to keep hot anions from pairing. r²SCAN then aged each by keeping whichever of over 100 local disturbances lowered it, and r²SCAN+rVV10 relaxed it to zero stress. Plain r²SCAN then relaxed its atoms once more. Each site is a random hollow of a cell. The film only relaxes about the defect, and isn't melted or annealed with it, so an impurity that was there during growth may be bonded otherwise. The search can move the defect by a bond or more, and to another place at each charge. Our plane-wave PAW DFT code relaxed each charge at fixed volume and spin, first in r²SCAN (500 eV) from distorted starts and from the neighbouring charges' structures, and then in HSE06 (450 eV) from the best of those, at the k-point (¼, ¼, ¼), with Γ too for the band edges. Spin–orbit coupling and zero-point motion are left out. Charged cells have Kumagai and Oba's correction, and vertical levels that of Gake et al., both in our own code, with the film's dielectric constants from perturbation theory in r²SCAN, at Γ in one to three of its cells.", "known_error": "In our tests, mostly on vacancies, H and main-group guests in oxides and nitrides, a site's thermodynamic level in HSE06 moved by 0.05 eV in VASP at the same structures (root mean square), by 0.2 in a cell four times as large, and by 0.2 with 60% more starts, which moved a mean of six sites by 0.1. Most hardly moved, and a few by 1 eV or more. Those starts moved HSE06's vertical levels by 0.4 eV, and formation energies in both HSE06 and r²SCAN by 0.2, apart from two sites in Si₃N₄. Where we compared them, HSE06's gaps of such cells lay from about 1.5 eV under measured ones (SiO₂ and AlN) to about 1 over (Nb₂O₅), so whether a level near an edge is in a real film's gap isn't settled.", "check_against_measurements": "In HSE06, eleven vertical levels in amorphous oxides were 0.9 eV from measured absorption, photoemission and detrapping energies (root mean square), which misses our bar of 0.6, though an absorption also has the attraction that these leave out. The error in a change was 1.2 eV, against 2.1 for predicting none. HSE06's thermodynamic levels in two silicate glasses failed against redox potentials in melts: under 80% of pairs were in order, and changes were worse than predicting none. A melt compensates each charge and these cells don't, and the errors follow the defect's charge, by about 1 eV for each unit.", "definitions": "A level is the Fermi level at which two relaxed charges are equal in energy, whatever barrier lies between them. A vertical level keeps the atoms of its first charge, and has no attraction between electron and hole. Each method's edges are its own highest filled and lowest empty levels of the same cell with nothing added. They can be tail states, and they and the film's own traps can lie on the miscoordinated atoms that a fast quench leaves. U is the level at which a charge gains an electron less that at which it loses one. It is given only at sites where every carrier is on or beside the defect, so its mean needn't be the difference of the mean levels. A carrier counts as spread if under about half of it lies in a sphere of 15 atoms' volume. So small a cell can't hold a shallow, hydrogen-like state. A state with no unpaired electron is spin-restricted. Each method has its own state of each charge, which is the lowest that it found, except that one with a spread carrier has to be 0.7 eV lower to count, and one with a carrier trapped elsewhere 0.5 eV. Charges that weren't tried can be lower, as the film itself can trap further carriers. A bond is any contact within 0.45 Å of the covalent radii's sum that no third atom bridges at over 80°. Formation energies have the Fermi level at the method's own valence edge, and exchange atoms with F₂ molecules. They leave out what the glass itself gained, where undoing the defect shows a gain.", "charges_tried": ["0", "−1"], "sites": 6, "levels": [{"charges": "0/−1", "above_valence_edge_in_hse06_ev": {"mean": 1.02, "standard_deviation": 0.23, "sites": 6}, "below_conduction_edge_in_hse06_ev": {"mean": 4.17, "standard_deviation": 0.3, "sites": 6}, "above_valence_edge_by_site_in_hse06_ev": [0.76, 1.34, 1.05, 0.79, 0.97, 1.22], "above_valence_edge_where_all_carriers_are_on_or_beside_the_defect_in_hse06_ev": {"mean": 1.06, "standard_deviation": 0.28, "sites": 3}, "above_valence_edge_in_r2scan_ev": {"mean": 0.29, "standard_deviation": 0.26, "sites": 6}, "notes_on_hse06": ["At 3 of the 6 sites a carrier lies mainly on the film's atoms beyond the defect's first neighbours at charge 0, in a trap that the film has anyway or that the defect made.", "At 3 of the 6 sites the spin changes on the atoms beside the F, and hardly on the F itself."]}], "vertical_levels": [{"from_charge": "0", "to_charge": "−1", "above_valence_edge_in_hse06_ev": {"mean": 3.02, "standard_deviation": 0.22, "sites": 3}, "below_conduction_edge_in_hse06_ev": {"mean": 2.2, "standard_deviation": 0.16, "sites": 3}, "above_valence_edge_by_site_in_hse06_ev": [null, 3.15, 3.14, 2.76, null, null], "notes_on_hse06": ["At 3 of the 6 sites there is no value, as a carrier lay away from the defect, the orbital nearest the gap wasn't the defect's, the changed state wasn't found on it, or a calculation failed. The mean leaves such sites out."]}], "states_in_hse06": [{"charge": "0", "sites_by_where_its_carriers_lie": {"some trapped elsewhere in the film": 3, "on or beside the defect": 3}, "sites_where_it_is_the_lowest_of_the_charges_tried_somewhere_in_the_gap": 6, "sites_by_unpaired_electrons": {"1": 6}, "sites_by_element_with_most_spin": {"O": 6}, "the_guests_spin_and_bonds_are_of": "the 3 of these sites with no carrier elsewhere", "spin_on_the_added_F_where_the_state_has_unpaired_electrons": {"mean": 0.02, "standard_deviation": 0.02, "sites": 3}, "bonds_of_the_added_F": {"Y": {"mean_number": 3.3, "mean_length_angstrom": 2.36}}, "formation_energy_in_hse06_ev": {"mean": -2.05, "standard_deviation": 0.46, "sites": 6}, "formation_energy_in_r2scan_ev": {"mean": -2.34, "standard_deviation": 0.32, "sites": 6}}, {"charge": "−1", "sites_where_it_is_the_lowest_of_the_charges_tried_somewhere_in_the_gap": 6, "sites_by_unpaired_electrons": {"0": 6}, "bonds_of_the_added_F": {"Y": {"mean_number": 3.3, "mean_length_angstrom": 2.39}}, "formation_energy_in_hse06_ev": {"mean": -1.03, "standard_deviation": 0.43, "sites": 6}, "formation_energy_in_r2scan_ev": {"mean": -2.05, "standard_deviation": 0.41, "sites": 6}}], "film": {"cells": 6, "atoms_in_a_cell": {"O": 63, "Y": 42}, "atoms_of_all_its_cells_by_number_of_bonds_in_r2scan": {"O": {"3": 35, "4": 296, "5": 45, "6": 2}, "Y": {"5": 39, "6": 160, "7": 53}}, "density_in_r2scan_rvv10_g_per_cm3": 5.09, "static_dielectric_constant_in_r2scan": 17.94, "electronic_dielectric_constant_in_r2scan": 3.91, "gap_in_hse06_ev": 5.2, "gap_in_r2scan_ev": 4.19, "cells_found_to_trap_one_hole_stably_with_nothing_added_in_hse06": "6 of 6", "level_of_that_hole_above_valence_edge_in_hse06_ev": {"mean": 0.88, "standard_deviation": 0.12, "sites": 6}, "cells_found_to_trap_one_electron_stably_with_nothing_added_in_hse06": "6 of 6", "level_of_that_electron_above_valence_edge_in_hse06_ev": {"mean": 4.74, "standard_deviation": 0.13, "sites": 6}}, "run_times": ["a batch of r²SCAN relaxations in our DFT code, 70 runs (105 to 106 atoms): 16 to 1,256 s each on 16 vCPUs (AMD EPYC, Intel Xeon).", "a batch of r²SCAN single points in our DFT code, 6 runs (105 atoms): 10 to 14 s each on 16 vCPUs (AMD EPYC).", "a batch of HSE06 relaxations in our DFT code, 27 runs (2 to 106 atoms): 12 to 2,104 s each on 16 vCPUs (AMD EPYC, Intel Xeon).", "a batch of HSE06 single points in our DFT code, 9 runs (105 to 106 atoms): 34 to 238 s each on 16 vCPUs (AMD EPYC, Intel Xeon)."]}